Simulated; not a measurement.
{"formula": "Sr2PdPtN2", "space_group": "Pmmm", "property": "electric field gradients and quadrupole couplings", "method": {"name": "r²SCAN", "program": "dft", "known_error": "In our tests on 74 crystals, 83 quadrupole couplings of various elements lay typically 10% from the measured ones, and within 25% four times in five, though small ones can be far off."}, "notes": ["The gradients are for atoms at rest. Vzz is the tensor's principal value of largest size. A coupling is the size of eQVzz/h, for the isotope's tabulated quadrupole moment Q (Stone, IAEA, INDC(NDS)-0833, 2021). A site's number counts its element's sites in the structure's order.", "Spin–orbit coupling is left out, which can move the gradients at and beside Pt. In our tests it moved some heavy elements' by next to nothing, and Bi's in Bi₂Se₃ by over half."], "caution": "Some of these results are doubtful; see the notes after them.", "values": {"sites": {"Sr": {"Vzz_1e21_V_per_m2": -4.02, "asymmetry": 0.55, "isotope": "87Sr", "quadrupole_coupling_size_MHz": 29.6, "highest_NQR_line_MHz": 4.82}, "Pd": {"Vzz_1e21_V_per_m2": null}, "Pt": {"Vzz_1e21_V_per_m2": null}, "N1": {"Vzz_1e21_V_per_m2": 0.07, "asymmetry": 0.79, "Vzz_axis": "along a", "isotope": "14N", "quadrupole_coupling_size_MHz": 0.037, "highest_NQR_line_MHz": 0.035}, "N2": {"Vzz_1e21_V_per_m2": -1.41, "asymmetry": 0.0, "Vzz_axis": "along a (towards a neighbouring Pt)", "isotope": "14N", "quadrupole_coupling_size_MHz": 0.699, "highest_NQR_line_MHz": 0.525}}}, "structure": {"cell": {"a": 3.795, "b": 3.908, "c": 7.606}, "sites": [["Sr", "2q", 0, 0, 0.2452], ["Pd", "1f", 0.5, 0.5, 0], ["Pt", "1h", 0.5, 0.5, 0.5], ["N", "1b", 0.5, 0, 0], ["N", "1g", 0, 0.5, 0.5]], "relaxed_in": "r²SCAN", "starting_structure": "a calculated one from the Open Quantum Materials Database"}, "ground_state": {"method": "r²SCAN", "program": "dft", "energy_above_hull_meV_per_atom": 25, "magnetic_order": "none"}, "notes_on_the_results": {"notes": ["In 10²¹ V/m², Vzz comes out as −17.2 (asymmetry 0.09) at Pd and −48.2 (asymmetry 0.08) at Pt. That isn't given as a value, since it's what is left of large parts that cancel, on which our codes have disagreed.", "At N1, a coarser mesh of k-points changes the gradient by 10%.", "At N2, a coarser mesh of k-points changes the gradient by 7%.", "By Löwdin's projections, N1's p orbital along the axis of Vzz holds 1.38 electrons, and the two across it 1.40 each on average; N2's p orbital along the axis of Vzz holds 1.42 electrons, and the two across it 1.38 each on average. These counts move charge from anions to cations, so they compare only between sites with like neighbours, and to about 0.03 electron. In our tests an imbalance of under 0.2 electron followed the gradient poorly.", "At Sr, a coarser mesh of k-points may change the gradient by up to a quarter, or by 0.04 × 10²¹ V/m² where it is small."]}, "run_times": {"this_property": ["r²SCAN single point with electric field gradients (6 atoms, 3,564 k-points): 20 s on 16 vCPUs (Intel Xeon).", "r²SCAN single point with electric field gradients (6 atoms, 1,584 k-points): 17 s on 4 vCPUs (AMD EPYC).", "r²SCAN single point (6 atoms, 800 k-points): 11 s on 4 vCPUs (AMD EPYC).", "Together these used 7.2 vCPU-minutes."]}}